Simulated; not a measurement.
{"formula": "HgIn4P4S", "space_group": "R3m", "property": "self-trapping of a carrier as a small polaron", "of": {"carrier": "electron"}, "method": {"name": "r²SCAN+rVV10 supercell at one k-point, searched from several distortions in PBEsol, with the carrier's self-interaction avoided by taking its energy from an orbital of the distorted, neutral cell and its forces from a run with a twentieth of it", "program": "VASP 6.6.1, with our DFT code for the permittivities", "known_error": "In 34 cases in oxides and halides, of which only three were free holes, it agreed with measurement on whether a carrier traps itself."}, "notes": ["A starting distortion around a single atom was calculated for In and Hg, and for no other element. A lower state may have been missed, since the starting structures covered three of the four sites of In.", "Only a few of the crystal's bonds and sites were distorted, so a trap elsewhere isn't ruled out.", "The values leave out spin–orbit coupling.", "The remaining notes are on the crystal's structure and ground state.", "Without spin–orbit coupling, a narrow gap in r²SCAN+rVV10 of a compound of Sb, Te, Hg or Tl can be too wide as well as too narrow."], "values": {"trapping_energy_eV": 0.0}, "structure": {"cell": {"a": 4.158, "c": 51.099}, "sites": [["Hg", "3a", 0, 0, 0], ["In", "3a", 0, 0, 0.1974], ["In", "3a", 0, 0, 0.3976], ["In", "3a", 0, 0, 0.5969], ["In", "3a", 0, 0, 0.7975], ["P", "3a", 0, 0, 0.0481], ["P", "3a", 0, 0, 0.2474], ["P", "3a", 0, 0, 0.4477], ["P", "3a", 0, 0, 0.8475], ["S", "3a", 0, 0, 0.6455]], "relaxed_in": "r²SCAN+rVV10", "starting_structure": "a calculated one, made by putting other elements into a structure from the Materials Project or the Crystallography Open Database and relaxing it with the learned potential PET-OMat"}, "ground_state": {"method": "r²SCAN+rVV10", "program": "our DFT code", "energy_above_hull_meV_per_atom": 26, "magnetic_order": "none"}, "notes_on_the_results": {"notes": ["The supercell has 70 atoms, and its images lie 11.0 Å apart. In that cell, at one mean-value k-point, away from Γ, VASP relaxed five starting distortions with PBEsol, in which none bound the electron, and then the likeliest of them with r²SCAN+rVV10. In r²SCAN+rVV10, at that k-point, the undistorted cell's lowest empty orbital is 33% on Hg, 30% on P, 23% on S and 13% on In, counting only what lies within spheres about the atoms, which would miss much of it if it is s-like.", "No self-trapped electron was found. From the likeliest starting structure it spread too far to count as localised in both functionals, even when the forces that it exerts on the atoms were artificially increased. So the trapping energy is given as 0. A large polaron, wider than the cell, isn't ruled out."]}, "run_times": {"this_property": ["Our DFT code, r²SCAN single point, 2 runs (10 atoms): 12 s (49 k-points) and 19 s (196 k-points) on 4 vCPUs (AMD EPYC).", "Our DFT code, r²SCAN single point with band energies, 2 runs (10 atoms, 121 k-points): 11 s (bands at 3 k-points) and 28 s (bands at 72 k-points) on 4 vCPUs (AMD EPYC).", "Our DFT code, r²SCAN DFPT Γ-point phonons, permittivity and Born charges with their ground state (10 atoms, 121 k-points, 800-point k-mesh for the density and further k-points of its own for the field's response): 1.8 min on 16 vCPUs (AMD EPYC).", "pydefect, finite-size charge corrections: 4 s on 4 vCPUs (Intel Xeon)."]}}